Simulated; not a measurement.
{"formula": "La2YTe4", "space_group": "Imma", "property": "plasma frequency and Fermi velocity", "method": {"name": "r²SCAN+rVV10", "program": "The DFT code and BoltzTraP2 26.3.1", "known_error": "In our tests on 28 metals, its plasma frequencies missed the measured ones by 13% in the median and were mostly too high, most of all in the magnets Fe and FeSn, at 1.7 and 2.6 times the measured."}, "notes": ["BoltzTraP2 interpolated the bands from 195 irreducible k-points. The sums over the Fermi surface are at 300 K, without spin–orbit coupling. The plasma frequency is Drude's, unscreened. All electrons are taken to have one mean free path λ, which isn't calculated. Correlations that make electrons heavier are left out."], "structure": {"cell": {"a": 8.881, "b": 9.009, "c": 12.475}, "sites": [["La", "4a", 0, 0, 0], ["La", "4c", 0.25, 0.25, 0.25], ["Y", "4d", 0.25, 0.25, 0.75], ["Te", "8h", 0, 0.0103, 0.7395], ["Te", "8i", 0.2415, 0.25, 0.5051]], "relaxed_in": "r²SCAN+rVV10", "starting_structure": "a calculated one from the Alexandria database"}, "values": {"plasma_frequency_eV": 3.02, "rms_fermi_velocity_1e5_m_per_s": 6.39, "resistivity_times_mean_free_path_1e-16_ohm_m2": 34.9, "lowest_plasma_frequency_eV": 2.71, "highest_plasma_frequency_eV": 3.18, "resistivity_times_mean_free_path_along_best_axis_1e-16_ohm_m2": 32.4, "resistivity_times_mean_free_path_along_worst_axis_1e-16_ohm_m2": 40.9}, "ground_state": {"method": "r²SCAN+rVV10", "program": "dft", "energy_above_hull_meV_per_atom": 51, "magnetic_order": "none"}, "notes_on_the_results": {"notes": ["The plasma frequency is 3.18 eV along b, 3.14 along a and 2.71 along c, with a root mean square of 3.02. On their own k-mesh, these sums have 0.30 states per eV and atom at the Fermi level.", "The resistivity times λ is 32.4 × 10⁻¹⁶ Ω m² along a, 32.7 along b and 40.9 along c, with a harmonic mean of 34.9."]}, "run_times": {"this_property": ["r²SCAN+rVV10 single point with band energies, 5 runs (14 atoms, 5×5×5 k-mesh): from 16 s (bands at 33 k-points) to 69 s (bands at 320 k-points) on 16 vCPUs, summing to 3.2 min.", "BoltzTraP2, band interpolation and Boltzmann transport, 3 runs (14 atoms, 4 bands): from 3 s (33 irreducible k-points) to 3 s (195 irreducible k-points) on 4 vCPUs (AMD EPYC), summing to 9 s.", "Together these used 52 vCPU-minutes."]}}